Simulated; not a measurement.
{"formula": "La2Sc2CBi2", "space_group": "I4/mmm", "property": "magnetic ground state among collinear orders", "method": {"name": "r²SCAN+rVV10", "program": "dft", "known_error": "On metals with no moment on V to Ni or in an f shell in our tests, it told rightly whether a magnet has a net moment or is an antiferromagnet in 4 of 7, gave moments to 7 of 18 that have no magnetic order, and made weak magnets' moments several times too large. Its competing phases and elements may have used any of our builds. Put on one zero, their energies agreed within 0.13 meV per atom in nine of ten, but about one magnetic run in fifty ended in another state."}, "notes": ["The moments are spins alone, and a site's is that within a sphere whose radius is about 0.4 of its atom's shortest bond.", "The values with spin–orbit coupling rest on a further run, with no atom moved and the spins started along c. All the others leave it out.", "The polarisation is averaged over about 0.1 eV."], "caution": "Some of these results are doubtful; see the notes after them.", "structure": {"cell": {"a": 4.63, "c": 16.652}, "sites": [["La", "4e", 0, 0, 0.1616], ["Sc", "4c", 0, 0.5, 0], ["C", "2a", 0, 0, 0], ["Bi", "4e", 0, 0, 0.3699]], "relaxed_in": "r²SCAN+rVV10", "starting_structure": "a calculated one from the Alexandria database"}, "values": {"magnetic_order": "ferromagnetic", "kind_of_order_is_decided_in_this_method": false, "net_moment_μB_per_formula_unit": 1.16, "magnetisation_T": 0.076, "site_moments_μB": {"La": 0.08, "Sc": 0.13}, "spin_polarisation_at_fermi_level_percent": 5, "with_spin_orbit": {"net_spin_moment_μB_per_formula_unit": 1.32}, "without_it_on_the_same_k_points": {"net_spin_moment_μB_per_formula_unit": 1.27}, "list_of_orders": [{"order": "parallel spins", "energy_meV_per_magnetic_atom": 0}, {"order": "no moments", "energy_meV_per_magnetic_atom": 6.7}]}, "ground_state": {"method": "r²SCAN+rVV10", "program": "dft", "energy_above_hull_meV_per_atom": 0}, "notes_on_the_results": {"notes": ["By their coarse meshes of k-points, the list's energies can be several meV off.", "The magnetic order is undecided, since a rougher run with opposed spins, which are slight within the atomic spheres, ended near or below parallel spins and wasn't followed up. The values are for the lowest of the other states. DFT often gives a metal weak moments that the real one lacks, so this one's may not be real.", "No state is clearly lower than this one, of those found from seven collinear starts. The list's distances and energies, per La or Sc atom, are from rougher runs with fewer k-points, on the structure relaxed from parallel spins. With the two compared states relaxed and with the full k-points, the best other state lies 7.5 meV per La or Sc atom higher. One rougher run, whose opposed spins are slight within the atomic spheres, ended 3.8 meV per La or Sc atom above parallel spins, and isn't counted among the other states. So parallel spins may lead by less or not at all."]}}